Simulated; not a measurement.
{"formula": "CsBa2VCl8", "space_group": "P2/m", "property": "relaxed structure and formation energy", "method": {"name": "r²SCAN+U+rVV10 (U = 1 eV on V)", "program": "dft", "known_error": "On oxides and halides with a U in our tests, it missed measured formation enthalpies by 0.03 eV per atom and volumes by 2% on average. Its competing phases and elements may have used any of our builds. Put on one zero, their energies agreed within 0.13 meV per atom in nine of ten, but about one magnetic run in fifty ended in another state."}, "notes": ["A learned potential took the relaxation's first steps, and DFT finished it. No distortion of lower symmetry was looked for, except any that an order of spins or orbitals brings, so the crystal may be unstable against one.", "The hull is built from a list of measured and predicted phases of these elements, in the same method. Most of those were relaxed by a learned potential and then loosely by DFT, which in a few left the potential's cell as it was.", "The energies of the metals with a U, and of O₂, F₂ and Cl₂, each have a shift that is fitted to measured formation enthalpies.", "A label such as Cl1 counts that element's sites, in the structure's order.", "The formation energy is relative to bcc Cs, bcc Ba, V's fitted energy and Cl₂'s fitted energy.", "Our list of phases has no other structure of this formula, so none was compared.", "In our tests on five chlorides and bromides, the gap in r²SCAN with a U was up to 1.5 eV too narrow.", "r²SCAN+U+rVV10 can choose the wrong magnetic order, or give one to a crystal that really has none."], "caution": "Some of these results are doubtful; see the notes after them.", "structure": {"cell": {"a": 6.744, "b": 6.605, "c": 8.902, "beta": 111.77}, "sites": [["Cs", "1a", 0, 0, 0], ["Ba", "2n", 0.426, 0.5, 0.7218], ["V", "1g", 0.5, 0, 0.5], ["Cl", "2m", 0.431, 0, 0.7494], ["Cl", "2n", 0.2169, 0.5, 0.9573], ["Cl", "4o", 0.234, 0.2514, 0.3892]], "relaxed_in": "r²SCAN+U+rVV10 (U = 1 eV on V)", "before_relaxation": {"source": "a calculated one from the Alexandria database", "space_group": "P2/m", "cell": {"a": 7.501, "b": 6.688, "c": 8.971, "beta": 111.07}, "sites": [["Cs", "1a", 0, 0, 0], ["Ba", "2n", 0.4519, 0.5, 0.7309], ["V", "1g", 0.5, 0, 0.5], ["Cl", "2m", 0.4589, 0, 0.7559], ["Cl", "2n", 0.2251, 0.5, 0.948], ["Cl", "4o", 0.26, 0.2498, 0.4029]]}}, "values": {"formation_energy_eV_per_atom": -2.332, "energy_above_hull_meV_per_atom": 64, "band_gap_eV": 1.5, "gap_is_direct": false, "least_direct_gap_eV": 1.59, "density_g_per_cm3": 3.35, "volume_Å3_per_atom": 30.69, "magnetic_order": "ferromagnetic", "kind_of_order_is_decided_in_this_method": false, "net_moment_μB_per_formula_unit": 2.0, "dimensions_of_bonding": 3, "is_polar": false, "nearest_neighbours_Å": {"V–Cl": 2.37, "Ba–Cl": 2.93, "Cs–Cl": 3.63}, "neighbours": {"Cs": "12 Cl (10 at 3.63 to 3.69 and 2 at 4.27 Å) [distorted CsCl₁₂ icosahedron]", "Ba": "8 Cl at 2.93 to 3.31 Å", "V": "6 Cl (4 at 2.37 and 2 at 2.43 Å) [VCl₆ octahedron]", "Cl1": "1 V at 2.43 Å, 2 Ba at 3.31 Å and 2 Cs at 3.65 and 4.27 Å", "Cl2": "2 Ba at 2.93 and 2.98 Å (105° apart) and 2 Cs at 3.69 Å", "Cl3": "1 V at 2.37 Å, 2 Ba at 3.21 and 3.26 Å and 1 Cs at 3.63 Å"}, "shortest_distances_of_other_pairs_Å": {"Ba–V": 3.97}, "lowest_mixture_of_other_formulas": [{"formula": "BaCl2", "space_group": "Pnma", "share_of_atoms": 0.5, "formation_energy_eV_per_atom": -2.955, "structure_is_from": "the Materials Project"}, {"formula": "Cs3V2Cl9", "space_group": "P6_3/mmc", "share_of_atoms": 0.389, "formation_energy_eV_per_atom": -1.935, "structure_is_from": "the Materials Project"}, {"formula": "VCl3", "space_group": "P-1", "share_of_atoms": 0.111, "formation_energy_eV_per_atom": -1.498, "structure_is_from": "the Materials Project"}], "energy_above_that_mixture_meV_per_atom": 64}, "notes_on_the_results": {"notes": ["Another state ties with parallel spins, which are shown by convention.", "The lowest orders that were compared lie within 1 meV per magnetic atom of each other, so in this method the crystal would order only below about 10 K, if at all, unless other pairs of spins couple more strongly.", "Through its 8 Cl, Ba shares faces with 1 Ba and 2 V, an edge with 1 Ba, and corners with 2 Ba. Through its 6 Cl, V shares faces with 4 Ba. That count leaves out Cs.", "The magnetic order is undecided, since the lowest states are too close to rank with confidence.", "The gap depends on the order: in r²SCAN+U+rVV10 and on the same k-points, another state, with opposed spins and no net moment, has a gap that is 0.10 eV wider.", "Occupations of the d shells' natural orbitals, out of 1 for each spin, with U = 1 eV on V: V, majority 0.99 × 2, 0.31, 0.27, 0.13 and minority 0.25, 0.23, 0.09, 0.07 × 2.", "The electrons with a U may settle in several states, and this is the lowest that a search found in this cell.", "The band gap is indirect, from the zone-boundary point k = (0, 0.5, 0.5) to Γ. Both edges of the gap belong to the majority spin. The least direct gap within one spin lies at the zone-boundary point k = (0, 0, 0.5). Here k is in the reciprocal axes of the conventional cell."]}, "run_times": {"relaxation_and_ground_state": ["The learned potential PET-OMat, first guess at the structure, which DFT may not use (12 atoms): 15 s on 4 vCPUs (Intel Xeon).", "r²SCAN+U+rVV10 single point, 8 runs (12 atoms): from 14 s to 37 s (both of those: 24 k-points, spin-polarised) on 4 vCPUs, summing to 3.4 min.", "r²SCAN+U+rVV10 single point, 16 runs (spin-polarised): from 13 s (24 atoms, 16 k-points, light settings) to 41 s (24 atoms, 40 k-points, light settings) on 16 vCPUs (Intel Xeon), summing to 5.7 min.", "r²SCAN+U+rVV10 search for the lowest filling of the orbitals, 2 runs (12 atoms, spin-polarised, light settings): 54 s (12 k-points) and 2.7 min (8 k-points) on 4 vCPUs (Intel Xeon).", "r²SCAN+U+rVV10 relaxation, 2 runs (12 atoms, 24 k-points, spin-polarised): 14 s (2 steps) and 30 s (7 steps) on 16 vCPUs (Intel Xeon).", "r²SCAN+U+rVV10 single point with band energies, 2 runs (12 atoms, 120 k-points, spin-polarised): 22 s (bands at 35 k-points) and 45 s (bands at 76 k-points) on 16 vCPUs (Intel Xeon).", "Together these used 2.5 vCPU-hours."]}}